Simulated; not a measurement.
{"formula": "Pt2TiS6", "space_group": "C2/m", "property": "electric field gradients and quadrupole couplings", "method": {"name": "r²SCAN+rVV10", "program": "dft", "known_error": "In our tests on 74 crystals, 83 quadrupole couplings of various elements lay typically 10% from the measured ones, and within 25% four times in five, though small ones can be far off."}, "notes": ["The gradients are for atoms at rest. Vzz is the tensor's principal value of largest size. A coupling is the size of eQVzz/h, for the isotope's tabulated quadrupole moment Q (Stone, IAEA, INDC(NDS)-0833, 2021). A site's number counts its element's sites in the structure's order.", "Spin–orbit coupling is left out, which can move the gradients at and beside Pt. In our tests it moved some heavy elements' by next to nothing, and Bi's in Bi₂Se₃ by over half."], "caution": "Some of these results are doubtful; see the notes after them.", "values": {"sites": {"Pt": {"Vzz_1e21_V_per_m2": null}, "Ti": {"Vzz_1e21_V_per_m2": -1.26, "asymmetry": 0.33, "Vzz_axis": "at 48° to its shortest bond (to S)", "isotope": "49Ti", "quadrupole_coupling_size_MHz": 7.52, "highest_NQR_line_MHz": 1.59}, "S1": {"Vzz_1e21_V_per_m2": -13.4, "asymmetry": 0.3, "isotope": "33S", "quadrupole_coupling_size_MHz": 22.5, "highest_NQR_line_MHz": 11.4}, "S2": {"Vzz_1e21_V_per_m2": -6.37, "asymmetry": 0.18, "isotope": "33S", "quadrupole_coupling_size_MHz": 10.7, "highest_NQR_line_MHz": 5.38}, "S3": {"Vzz_1e21_V_per_m2": 11.9, "asymmetry": 0.18, "isotope": "33S", "quadrupole_coupling_size_MHz": 20.0, "highest_NQR_line_MHz": 10.0}}}, "structure": {"cell": {"a": 11.653, "b": 3.495, "c": 9.791, "beta": 116.66}, "sites": [["Pt", "4i", 0.3363, 0, 0.6705], ["Ti", "2a", 0, 0, 0], ["S", "4i", 0.0065, 0, 0.2525], ["S", "4i", 0.3187, 0, 0.4195], ["S", "4i", 0.3371, 0, 0.9175]], "relaxed_in": "r²SCAN+rVV10", "starting_structure": "a calculated one from the Alexandria database"}, "ground_state": {"method": "r²SCAN+rVV10", "program": "dft", "energy_above_hull_meV_per_atom": 49, "magnetic_order": "none"}, "notes_on_the_results": {"notes": ["In 10²¹ V/m², Vzz comes out as −4.15 (asymmetry 0.98) at Pt. That isn't given as a value, since it's what is left of large parts that cancel, on which our codes have disagreed.", "Where the asymmetry is near 1, Vzz's sign and axis say little.", "The remaining notes are on the crystal's structure and ground state.", "At its size, the gap in r²SCAN+rVV10 is typically 20 to 40% too narrow, by our tests, and can be under half the real one."]}, "run_times": {"this_property": ["r²SCAN+rVV10 single point with electric field gradients (9 atoms, 225 k-points): 17 s on 4 vCPUs (AMD EPYC)."]}}